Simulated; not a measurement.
{"formula": "Y4RhAl", "space_group": "F-43m", "property": "electron–phonon coupling and superconductivity", "method": {"name": "An attempt at harmonic phonons and their coupling to the electrons by linear response in r²SCAN, without spin–orbit coupling, and then at the isotropic Eliashberg equations, with an assumed μ* of 0.13, the conventional value (arXiv:cond-mat/9604124), which we take at the phonons' root mean square energy", "program": "dft", "known_error": "In our tests on 39 superconductors it gave 0.3 to 5.5 times the measured transition temperature, and typically 1.3 times, on 20 its λ was typically 1.5 times the value inferred from experiment, and a few metals that hardly superconduct, or don't, got transitions of up to 12 K. Those runs had passed the checks that this one failed."}, "notes": ["The DFT code relaxed the crystal again in r²SCAN, where its volume is the same. Linear response gave its harmonic phonons and their coupling to the electrons, on a mesh that stands for a supercell 14 Å wide. The electrons' smearing of 0.4 eV, with which the phonons were calculated, can hide a weak charge-density wave. For the sums over the Fermi surface, the phonons and their coupling were interpolated onto a much denser mesh."], "caution": "Some of these results are doubtful; see the notes after them.", "values": {"electron_phonon_coupling_lambda": null, "superconducting_temperature_K": null}, "structure": {"cell": {"a": 13.52}, "sites": [["Y", "16e", 0.1015, 0.1015, 0.1015], ["Y", "24f", 0.3126, 0, 0], ["Y", "24g", 0.5574, 0.25, 0.25], ["Rh", "16e", 0.8921, 0.8921, 0.8921], ["Al", "16e", 0.3275, 0.3275, 0.3275]], "relaxed_in": "r²SCAN", "starting_structure": "a calculated one from the Materials Cloud three-dimensional crystals database, as copied in the data set Massive Atomic Diversity"}, "ground_state": {"method": "r²SCAN", "program": "dft", "energy_above_hull_meV_per_atom": 0, "magnetic_order": "none"}, "notes_on_the_results": {"notes": ["No value is given. It is a semimetal or a poor metal, with a plasma energy of 1.3 eV in r²SCAN, whose few carriers depend too much on the functional and the mesh.", "λ isn't converged: on half as many points along each axis of the mesh for the Fermi surface, it differs by 68%. The run's numbers follow all the same. They may be far off.", "Coupling: λ = 0.27, with 0.48 states per eV per atom at r²SCAN's Fermi level. The density of states is averaged over much less than 0.1 eV, and a mean over that range differs from it. The phonons that couple have a logarithmic mean of 12.1 meV and a root mean square of 14.4 meV, so λ⟨ω²⟩ = 57 meV². That product goes inversely as the mass of the atoms that move, so it weighs light atoms most, and compares the strength of scattering only between crystals of like masses. The highest phonon is 29.7 meV.", "Phonons under 12.6 meV give half of λ. By wavevector, the 45% of the zone that couples most strongly gives half. The three lowest of the 72 branches give 10%. By the atoms that move, Y gives 0.19, Rh gives 0.06 and Al gives 0.02.", "Transition: the isotropic Eliashberg equations give none down to 0.1 K with an assumed repulsion of μ* = 0.13, or even 0.10.", "The coupling makes the electrons 1 + λ = 1.27 times as heavy, and with that their heat capacity over the temperature is γ = 8.73 mJ/(mol K²) per formula unit. The bands alone give a plasma energy of E = 1.3 eV and a Fermi speed of v = 0.18 × 10⁶ m/s, in the mean over directions. With no isotropic transition, no gap, penetration depth or coherence length is given.", "With an eighth of the points on the mesh for the Fermi surface, λ comes out 68% higher. That is usually mostly the coarser mesh's own error, and no error bar. The full mesh's density of states is within 3% of the converged one. The phonons' own mesh wasn't refined. At q = (0.5, 0.5, 0.5) in the reciprocal axes of the cell that is given, where a distortion would double the primitive cell, the phonons are merely interpolated, so an instability there could be missed."]}, "run_times": {"this_property": ["r²SCAN single point (24 atoms, 16 k-points): 19 s on 4 vCPUs (AMD EPYC).", "r²SCAN single point (24 atoms, 6×6×6 k-mesh): 20 s on 16 vCPUs (AMD EPYC).", "r²SCAN relaxation, 2 runs (24 atoms, 4 steps): 13 s (3×3×3 k-mesh) and 16 s (4×4×4 k-mesh) on 16 vCPUs (AMD EPYC).", "r²SCAN DFPT electron–phonon coupling with its ground state, Boltzmann resistivity and Eliashberg equations (24 atoms, 32 k-points, 4-point q-mesh, 864-point fine k- and q-mesh): 6.0 h on 60 vCPUs (Intel Xeon).", "Together these used 361 vCPU-hours."]}}